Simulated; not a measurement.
{"formula": "Pb5TeO8", "space_group": "P2_1/c", "property": "orbital make-up of the electronic states", "method": {"name": "r²SCAN, with Löwdin's projections of the states", "program": "our DFT code", "known_error": "In our tests on 61 crystals, our DFT code and VASP agreed within 0.05 eV on a centre and 1 point on a share nine times in ten, but another choice of orbitals often changes a share by 10 to 60% of itself, and typically moves a centre by 0.1 eV, or by 0.3 for an early metal's d and 0.7 for a metal's p."}, "notes": ["Our DFT code projects the states on free atoms' orbitals, made orthogonal by Löwdin's method, and our own script averages over energy, so counts and shares are approximate.", "A shell's centre is the mean energy of the middle 80% of its filled states, over all its element's atoms, and its marks are the means around their 10% and 90% points. Its count includes its share of the bonds, so a formally empty shell has one too.", "What a shell has below the lowest energy that is counted, as in the 2s bands of N, O and F, is left out, so its count can be short.", "Energies are from the valence-band top, and states are counted down to −12 eV, or −17 for Pb 6s and Te 5s. A shell may have gaps between its marks, so its centre is a mean and needn't be a level. Weight in a distant band can pull a mark far out, and the centre too.", "The shares of the highest filled and the lowest empty state are means over any states that are degenerate with them. Those within 0.3 eV can differ, since a flatter band nearby can outweigh that state.", "The rest of the states lies in shells that aren't named, such as most elements' outer s, or in no orbital, as between the atoms.", "These states are calculated without spin–orbit coupling, which would split Pb 6p and Te 5p.", "The remaining notes are on the crystal's structure and ground state.", "The gap in r²SCAN is typically 20 to 30% too narrow, by our tests.", "With spin–orbit coupling a gap in r²SCAN is usually too narrow, so it needn't be nearer the real one than the gap without."], "caution": "The crystal's structure or ground state is in some doubt; see the notes after the results.", "values": {"filled_shells": {"Pb 6s": {"electrons_per_atom": 1.8, "centre_eV": -5.74, "lower_mark_eV": -7.6, "upper_mark_eV": -0.6}, "Pb 6p": {"electrons_per_atom": 1.1, "centre_eV": -2.74, "lower_mark_eV": -5.6, "upper_mark_eV": -0.8}, "Te 5s": {"electrons_per_atom": 0.7, "centre_eV": -9.67, "lower_mark_eV": -10.0, "upper_mark_eV": -7.7}, "Te 5p": {"electrons_per_atom": 1.3, "centre_eV": -5.32, "lower_mark_eV": -6.7, "upper_mark_eV": -4.1}, "O 2p": {"electrons_per_atom": 5.0, "centre_eV": -2.51, "lower_mark_eV": -6.1, "upper_mark_eV": -0.8}}, "shares_within_0.3_eV_of_the_valence_band_top_percent": {"O 2p": 67, "Pb 6s": 22, "Pb 6p": 9, "the rest": 2}, "shares_within_0.3_eV_of_the_conduction_band_bottom_percent": {"Pb 6p": 66, "O 2p": 14, "Te 5s": 3, "Pb 6s": 2, "the rest": 15}, "shares_of_the_highest_filled_state_percent": {"O 2p": 68, "Pb 6s": 23, "Pb 6p": 8, "the rest": 2}, "shares_of_the_lowest_empty_state_percent": {"Pb 6p": 69, "O 2p": 11, "Te 5s": 2, "Pb 6s": 2, "the rest": 16}}, "structure": {"cell": {"a": 7.499, "b": 12.119, "c": 13.005, "beta": 124.24}, "sites": [["Pb", "4e", 0.09, 0.129, 0.2576], ["Pb", "4e", 0.2139, 0.1568, 0.5789], ["Pb", "4e", 0.2328, 0.6179, 0.6251], ["Pb", "4e", 0.2826, 0.1062, 0.9014], ["Pb", "4e", 0.3251, 0.6201, 0.9568], ["Te", "4e", 0.424, 0.6125, 0.2805], ["O", "4e", 0.0831, 0.5488, 0.7172], ["O", "4e", 0.1258, 0.6206, 0.1517], ["O", "4e", 0.2758, 0.0872, 0.0786], ["O", "4e", 0.3274, 0.0753, 0.4712], ["O", "4e", 0.3443, 0.5754, 0.3978], ["O", "4e", 0.4257, 0.0462, 0.75], ["O", "4e", 0.4403, 0.733, 0.8257], ["O", "4e", 0.4806, 0.1491, 0.3229]], "relaxed_in": "r²SCAN", "starting_structure": "a calculated one from the Materials Project"}, "ground_state": {"method": "r²SCAN", "program": "our DFT code", "energy_above_hull_meV_per_atom": 0, "magnetic_order": "none"}, "notes_on_the_results": {"notes": ["The remaining notes are on the crystal's structure and ground state.", "The ground state's band edges weren't searched for again with spin–orbit coupling, so its gap with that may be too wide."]}, "run_times": {"this_property": ["Our DFT code, r²SCAN single point with density of states (56 atoms, 36 k-points, 240-point k-mesh for the density of states): 5.8 min on 16 vCPUs (AMD EPYC)."]}}